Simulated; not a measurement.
{"film": "Rh", "face": "Rh(111)", "precursor": "[RhCl(PF3)2]2", "co_reactants": ["AlH3(N(CH3)3)"], "about": "A calculated cycle of thermal atomic layer deposition (ALD), in growth on one face of the film itself, so it says nothing of nucleation on another material. Its values are calculated, and use a measurement only where they say so. The precursor and the process may never have been tried, and volatility wasn't calculated. * marks an adsorbed species, (g) a gas and (s) a solid. Formulas show which atoms are joined, and no multiple bonds.", "caveat": "In rev-vdW-DF2's tests of this slab with Cl, CO and an adatom, a finer k-mesh than the energies' moved an energy of adsorption by up to 0.01 eV (0.6%), a wider cell (where the site was the same) by 0.04 eV (2.1%), and more held layers by 0.06 eV (3.0%), where the percentages are of those energies' mean size. The clean slab has no moment in rev-vdW-DF2, but r²SCAN+rVV10 has a magnetic state that is 3 meV an atom lower, which isn't used.", "series": ["Thermal ALD on Rh(111) with AlH3(N(CH3)3), in which the metal's precursor changes", "Thermal ALD on Rh(111) from [RhCl(PF3)2]2, in which the co-reactant changes", "Thermal ALD from [RhCl(PF3)2]2 and AlH3(N(CH3)3), in which the film or its face changes"], "conditions": "[RhCl(PF3)2]2 at 10 Pa for 2 s, then AlH3(N(CH3)3) at 100 Pa for 10 s, each followed by 5 s in vacuum. Single RhCl(PF3)2 units are in equilibrium with larger molecules, which are taken to land as such units with no barrier.", "method": {"slab": "The slab was cut from the crystal at rev-vdW-DF2's lattice (a = 3.811 Å), and is 6.6 Å thick, with its lowest 50% of atoms held.", "dft": "Plane-wave PAW DFT in our DFT code. Each adsorbed fragment and each step was calculated alone on a slab about 11 to 14 Å wide. Learned potentials proposed poses and paths, and rev-vdW-DF2 gave the structures and the adsorbates' harmonic vibrations. r²SCAN+rVV10, optB88-vdW and RPBE are single points on those. optB88-vdW is close kin to rev-vdW-DF2, so their agreement shows little. RPBE has no dispersion, and can leave a molecule unbound on those structures, which acts as a false barrier to its landing, so its kinetics means little for bulky precursors.", "network": "The steps were listed by rule: the loss of each ligand, the scissions of small fragments, chosen transfers of H and of ligands, and the ways to volatile products. A step outside that list may be faster. A metal complex or silane that any of our cycles doses is taken only in the pose in which it lands, even where a step makes it on the face. Some have a form that is lower by 0.2 to about 2 eV, so such a step can be far too slow. A larger ligand breaks down only by the one or two routes that a rough search with the learned potential PET-MAD found easiest, and takes H in one order. That choice matters: for one Ru precursor, adding other cycles' carbon fragments cut the growth 7 to 600 times, and the precursor's own deposition thousands of times. The co-reactant by itself runs on all this cycle's steps, which depend on the precursor's ligands, so its own deposit, and whether growth counts as self-limited, can differ greatly between cycles on one face.", "rates": "Harmonic transition-state theory, on the adsorbates' own modes less a saddle's lowest, with those under 50 cm⁻¹ raised to that, and ideal gases with their full entropy. There's no tunnelling, and equivalent paths count once. Diffusion and a molecule's landing in its adsorbed state are assumed to have no barrier. An atom joins or leaves a solid, with no barrier, as a bare adatom. On a flat face a lone one usually lies well above the solid, so the last ligand may leave more easily at a real step or island. A metal atom can also do so with one of the face's O, as at a kink, and in a further run with one halogen. Either can give etching, which may or may not be real. Where DFT's layers of a compound film's own elements, or of Al or Zn, gather into islands, atoms also pass straight between those and the solids, which can speed etching as well as growth, though a step's values are a lone adatom's. Other atoms first have to leave theirs.", "simulation": "Our own mean-field rate equations, with 15 sites a nm² and nothing fitted to measurements, ran from the clean face for up to 100 cycles. Residues can go on building up for thousands, so even a growth that isn't marked as still changing may later fall, or stop. By-products never return, one with a metal, Si or B but no C or H leaves no faster than its vapour pressure in that functional allows (where it isn't also a reactant, and the calculated solids and 100 Pa of O2 can make it up; RPBE's is often many powers of ten above the others', and can give false etching), and the face keeps its structure. In a cycle, residues stay on top and block the face, and a solid that their chemical potentials favour is only noted. The precursor was also run by itself, on the steps that all its cycles on this face share, and once more with its metal's carbides, nitrides, oxides and phosphides free to grow and one atomic layer of the film within reach. Any carbon of its own can also become graphite, with no barrier, in a third such run, and in no other. In those three its own O, and its N except on a nitride, are crowded as its other fragments are. No other solid has a surface of its own, so the model can miss the growth of an oxide that ends a real window. The cycles ended sooner only where they repeated exactly, or were very slow to integrate. Any others are marked as still changing if their deposit varied by over 5% plus 0.005 atoms a nm² in the last 30, unless they swing. A swing's mean can depend on the time steps. Bare foreign adatoms that are under 1e-20 a site name no solid, unless the face also holds islands of them, or bare carbon chains. A gas whose solids weren't calculated is assumed to have another halide's vapour pressure: RhCl3 takes RhI3's. In rev-vdW-DF2 at 300 °C, 37 pairs of one metal's like chlorides, bromides and iodides, of which at least one was under 100 Pa, differed by a mean 0.8 powers of ten (6% of the free energy of vaporisation), and Mo's and Rh's fluorides by up to 4.", "crowding": "A fragment's binding weakens as in DFT's layers of it, or of one with the same two or more atoms other than H, and steeply beyond the densest, which a small cell can make too sharp for a large ligand. Any other, and NH3, is raised by the layer's spreading pressure times its van der Waals footprint, and if it's volatile by at most its binding. Any attraction in DFT's layers is left out, unless single atoms gather into islands. A gas with a calculated vapour pressure counts as volatile above 1e-4 Pa, a sharp switch that can itself start or stop the growth. Only this cycle's own layers lend their curves, so another cycle on this face may crowd the same fragment differently. A molecule that may lie on top of the layer takes almost no room, so one that evaporates slowly can pile up past a layer. A metal complex's saddle is raised as its reactants are, and any other by the mean of its two sides. There are no hydrogen bonds between unlike species, so NH3 and H2O are hindered too much. In 5678 of our rev-vdW-DF2 calculations of a fragment or a saddle in a layer of another, made after this rule was chosen, the mean rise was 0.52 eV, and 0.80 eV by this rule, whose mean error was 0.50 eV (77% of the rises' mean size). 40% of those layers were of O, CO, Cl or F, and 75% on pure metals. A full layer can jam, since a step's products need their whole size in it, which can give a false lack of growth. Growth can be very sensitive to those sizes: making one residue 7% smaller cut one cycle's a hundredfold, and giving fragments that differ only in H their own sizes, in place of one, moved some onsets by over 200 K, in several functionals alike. The model also assumes that H crowds only H, that bare metal atoms crowd only each other, that a co-reactant's own O, N, halogen, Si, B, Al or Zn species crowd only each other (but for O beside a halide or oxide precursor), and that all the rest crowd each other. In DFT's layers those groups do crowd each other. The assumption stands in for a real layer's defects and for reactions on top of it, so the groups' amounts can add up to more than a real face holds. One further run has a single group. Where a layer was calculated in two cells, and its lone fragment binds more strongly in the wider one than in the narrower, that gain is left out, as is any smaller repulsion. Once off its Al, the alane's amine is crowded with the precursor's residues, on its own layer's curve, but is raised by at most its binding."}, "checks_against_measurements": ["This model missed our pass mark against published processes (70% of each outcome right, and temperatures within 50 K, better than guessing their median and 75% in order). So did an earlier version, whose cases guided its changes. It ran at its own doses, on flat faces, and is fitted to no case, but wasn't built blind to any. Growth counted, self-limited or not, at any temperature that the paper tried, unless one foreign solid stayed favoured. The figures are rev-vdW-DF2's. Its new cases are too few for a pass. Of 6 processes that grew the metal, it grew it in 3, but all of those are just old cases with one more dose. In 6 that grew an oxide or a nitride, it grew no metal, but nothing else either. For 7 precursors, its temperatures of decomposition were a mean 219 K from the published ones (42% of the absolute temperature; +162 K with its sign), or 120 K (23%; +40 K) if their carbon can become graphite, against 85 K for guessing their median. Many of the published ones are only upper bounds, and one is disputed. On the old cases, which are no test of the changes, it grew the metal in 19 of the 24 that did (RPBE in 4, and rev-vdW-DF2 in 2 if every adsorbate crowds every other), and wrongly in 3 of the 11 that didn't. It was off by 78 K (16%; +58 K) in 18 lowest reported temperatures of growth, against 47 K for guessing, and by 267 K (50%; +255 K) in 8 of decomposition, or 126 K (24%; +37 K) with graphite, against 86 K. Temperatures outside 50 to 650 °C count as those ends, and without graphite 9 of the 15 precursors didn't decompose below 650 °C. Most of the processes that grew the metal burn the ligands of Ru, Rh or Ir, and none confirms the model's growth from a chloride, or of a silicide or an aluminide.", "Against the tabulated enthalpies of 26 whole reactions of 12 precursors (halides, carbonyls and RuO₄), for each molecule of precursor, the mean absolute error was 1.57 eV (47% of the mean size) in rev-vdW-DF2, 1.59 (47%) in r²SCAN+rVV10, 1.94 (57%) in optB88-vdW and 1.76 (52%) in RPBE. Every one was too far uphill in every method, so the methods' spread doesn't show this error. VASP repeated three of them in all but RPBE, and was a further 0.05 to 0.36 eV uphill (2% to 13% of the error). In rev-vdW-DF2, 93 differences between them of over 0.3 eV (5.1 on average) were 15% off, and 95% had the right sign. So rev-vdW-DF2 missed our pass mark (0.5 eV and 15%). For 3 that burn two precursors' ligands, the mean absolute error was 5.53 eV (8.9% of the mean size) in rev-vdW-DF2, 4.46 (7.1%) in r²SCAN+rVV10, 5.67 (9.1%) in optB88-vdW and 4.88 (7.8%) in RPBE. So rev-vdW-DF2 missed our pass mark (the same).", "Against 15 barriers of small molecules on Ru, Rh, Ir and NiAl, derived from measurements (three are those of functionals that match molecular beams, one of them RPBE), the mean absolute error was 0.41 eV (46% of the mean size) in rev-vdW-DF2, 0.50 (55%) in r²SCAN+rVV10, 0.35 (39%) in optB88-vdW and 0.16 (18%) in RPBE. On average rev-vdW-DF2 put the 7 from the gas 0.56 eV (77%) too low, the 5 splittings on the surface 0.29 eV (31%) too low and the 3 recombinations 0.28 eV (22%) too high. In rev-vdW-DF2, 29 differences between them of over 0.2 eV (0.87 on average) were 58% off, and 86% had the right sign. So rev-vdW-DF2 missed our pass mark (0.2 eV and 25%, with differences under 50% off and 85% right in sign). RPBE met it. Trends between faces are barely tested. No measured case had a halogen, a precursor or a large ligand, or was on Mo or a silicide.", "Against 9 binding energies of H, O and small molecules on Ru, Rh and Ir, derived from measurements, the mean absolute error was 0.33 eV (29% of the mean size) in rev-vdW-DF2, 0.49 (43%) in r²SCAN+rVV10, 0.33 (29%) in optB88-vdW and 0.29 (25%) in RPBE. In rev-vdW-DF2, all of them were too strong. RPBE's error is mostly that of NH₃ and two alkanes, which it binds too weakly or not at all. In rev-vdW-DF2, 7 differences between them of over 0.2 eV (0.61 on average) were 25% off, and 100% had the right sign. So rev-vdW-DF2 missed our pass mark (0.2 eV and 25%, with differences under 50% off and 85% right in sign). Trends between faces are barely tested. No measured case had a halogen, a precursor or a large ligand, or was on Mo or a compound."], "this_network": {"fragments": 94, "steps": {"with a saddle": 123, "with no saddle on their lowest proposed path": 2, "with an estimated top": 5, "dropped, since a fragment of theirs falls apart by itself": 7, "left out for want of a value": 2}, "layers": 19, "left_out": ["AlH2F* → AlH2* + F*", "NH3* + Cl* → NH2* + HCl*"]}, "how_steps_are_given": "Each functional's list is the reaction energy and the barrier (electronic, in eV), and log10 of the rate constant per second at 200, 300 and 400 °C. All are for the bare face, and count from reactants that lie apart, so crowding changes them. A rate is the constant times each reactant's coverage, and a landing's is for one site at its dose's pressure. The bonds and the prefactor are rev-vdW-DF2's, and the prefactor goes with the electronic barrier at 300 °C. The lists of fastest steps rank only scissions, chosen transfers and desorption, and not additions or most other reverse steps, which may be faster.", "cycle": {"simulation": "rev-vdW-DF2's at 75 °C", "outcome": "self-limited growth, with solid C favoured", "its last cycle's balance for each Rh atom, to two figures, without traces but with side reactions, which an endless supply of gas can make huge": "0.5 [RhCl(PF3)2]2(g) + 0.34 AlH3(N(CH3)3)(g) → Rh(s) + 0.33 AlCl3(g) + 0.34 N(CH3)3(g) + 2 PF3(g) + 0.5 H2(g)", "route": "One closed route along that cycle's net flows, for one unit of Rh. Others run beside it, so its net reaction needn't be the balance.", "net": {"reaction": "1/2 [RhCl(PF3)2]2(g) + 1/3 AlH3(N(CH3)3)(g) → Rh(s) + 1/3 AlCl3(g) + 1/3 N(CH3)3(g) + 2 PF3(g) + 1/2 H2(g)", "electronic energy, and free energy at 200, 300 and 400 °C with each gas at 1 bar, in eV": {"rev-vdW-DF2": [0.06, -1.83, -2.18, -2.53], "r²SCAN+rVV10": [0.59, -1.29, -1.65, -2.0], "optB88-vdW": [0.11, -1.78, -2.13, -2.48], "RPBE": [-0.12, -2.01, -2.37, -2.72]}, "agreement": "The functionals agree on the sign at 300 °C, where they differ by up to 0.72 eV, or 35% of its mean size.", "by_other_methods": {"about": "Enthalpy at 298 K, partly from measurement. The gases and the solid's free atoms are in each method, in Gaussians, with rev-vdW-DF2's vibrations. The atoms condense by their elements' measured enthalpies of sublimation (CRC Handbook, 2000), and a compound forms from its elements in rev-vdW-DF2. It has no spin–orbit coupling, whose lowering of a heavy atom would put deposition further downhill. No rate or simulation uses it. Against the tabulated enthalpies of 12 reductions of gaseous halides and oxides by H₂, the mean absolute error was 0.46 eV (20% of the mean size) in ωB97M-V, 0.55 (23%) in ωB97M(2) and 0.35 (15%) in CCSD(T). So ωB97M-V missed our pass mark (0.5 eV and 15%). On the 26 reactions by which the slabs' methods were checked, the mean absolute error was 0.72 eV (21% of the mean size) in ωB97M-V, 0.85 (25%) in ωB97M(2) and 0.32 (9.4%) in CCSD(T). On the 3 that burn ligands, the mean absolute error was 1.68 eV (2.7% of the mean size) in ωB97M-V, 1.68 (2.7%) in ωB97M(2) and 0.32 (2.1%) in CCSD(T) (on the 1 that gave a value). No scored case had Rh or Ir.", "enthalpy_at_25_°C_eV": {"ωB97M-V": -0.36, "ωB97M(2)": 0.2}}}, "doses": [{"dose": "[RhCl(PF3)2]2", "sum": "1/2 [RhCl(PF3)2]2(g) → Rh(s) + 2 PF3(g) + Cl*", "steps": [{"step": "[RhCl(PF3)2]2(g) → 2 RhCl(PF3)2*", "times": "1/2", "rev-vdW-DF2": [-4.31, 0.0, 3.5, 3.5, 3.4], "r²SCAN+rVV10": [-5.19, 0.0, 3.5, 3.5, 3.4], "optB88-vdW": [-4.4, 0.0, 3.5, 3.5, 3.4], "RPBE": [-1.32, 0.0, 3.5, 2.3, 0.3]}, {"step": "RhCl(PF3)2* → RhCl(PF3)* + PF3*", "rev-vdW-DF2": [-0.41, 0.13, 11.8, 12.0, 12.2], "r²SCAN+rVV10": [-0.51, 0.19, 11.1, 11.5, 11.7], "optB88-vdW": [-0.37, 0.13, 11.8, 12.0, 12.2], "RPBE": [-0.46, 0.08, 12.3, 12.5, 12.6], "bonds_at_the_saddle": "Rh–P 3.09 Å", "log10_prefactor": 13.1}, {"step": "RhCl(PF3)* → RhCl* + PF3*", "rev-vdW-DF2": [0.23, 0.46, 8.0, 8.9, 9.5], "r²SCAN+rVV10": [0.29, 0.5, 7.6, 8.6, 9.2], "optB88-vdW": [0.2, 0.46, 8.0, 8.8, 9.4], "RPBE": [0.17, 0.53, 7.3, 8.3, 9.0], "bonds_at_the_saddle": "Rh–P 3.26 Å", "log10_prefactor": 12.9}, {"step": "PF3* → PF3(g)", "times": "2", "rev-vdW-DF2": [1.81, 1.81, -1.8, 1.4, 3.5], "r²SCAN+rVV10": [2.28, 2.28, -6.7, -2.7, 0.1], "optB88-vdW": [1.81, 1.81, -1.8, 1.4, 3.6], "RPBE": [1.2, 1.2, 4.7, 6.7, 8.1], "log10_prefactor": 17.3}, {"step": "RhCl* → Rh* + Cl*", "rev-vdW-DF2": [-0.02, 0.23, 10.1, 10.5, 10.8], "r²SCAN+rVV10": [-0.03, 0.24, 10.0, 10.4, 10.8], "optB88-vdW": [0.03, 0.26, 9.7, 10.2, 10.6], "RPBE": [0.07, 0.32, 9.2, 9.7, 10.2], "bonds_at_the_saddle": "Rh–Cl 2.86 Å", "log10_prefactor": 12.5}, {"step": "Rh* → Rh(s)", "reaction_energy_eV": {"rev-vdW-DF2": -1.55, "r²SCAN+rVV10": -1.62, "optB88-vdW": -1.47, "RPBE": -1.36}}]}, {"dose": "AlH3(N(CH3)3)", "sum": "1/3 AlH3(N(CH3)3)(g) + Cl* → 1/3 AlCl3(g) + 1/3 N(CH3)3(g) + 1/2 H2(g)", "steps": [{"step": "AlH3(N(CH3)3)(g) → AlH3(N(CH3)3)*", "times": "1/3", "rev-vdW-DF2": [-4.02, 0.0, 4.9, 4.9, 4.9], "r²SCAN+rVV10": [-4.65, 0.0, 4.9, 4.9, 4.9], "optB88-vdW": [-3.84, 0.0, 4.9, 4.9, 4.9], "RPBE": [-2.84, 0.0, 4.9, 4.9, 4.9]}, {"step": "AlH3(N(CH3)3)* → AlH2(N(CH3)3)* + H*, with no saddle by assumption", "times": "1/3", "note": "Many starts of AlH3(N(CH3)3)* fell apart as they relaxed on the learned potential PET-MAD, so the simulation lets it split and rejoin with no saddle, beside any path that has one. DFT didn't test that.", "reaction_energy_eV": {"rev-vdW-DF2": -0.1, "r²SCAN+rVV10": -0.08, "optB88-vdW": -0.08, "RPBE": -0.09}}, {"step": "AlH2(N(CH3)3)* → AlH(N(CH3)3)* + H*", "times": "1/3", "rev-vdW-DF2": [-0.07, 0.05, 13.0, 13.1, 13.1], "r²SCAN+rVV10": [-0.04, 0.06, 13.0, 13.1, 13.1], "optB88-vdW": [-0.04, 0.06, 13.0, 13.1, 13.1], "RPBE": [-0.08, 0.05, 13.0, 13.1, 13.1], "bonds_at_the_saddle": "Al–H 2.45 Å", "log10_prefactor": 13.5}, {"step": "AlH(N(CH3)3)* → Al(N(CH3)3)* + H*", "times": "1/3", "rev-vdW-DF2": [-0.08, 0.04, 13.0, 13.1, 13.1], "r²SCAN+rVV10": [-0.06, 0.06, 13.0, 13.1, 13.1], "optB88-vdW": [-0.05, 0.06, 13.0, 13.1, 13.1], "RPBE": [-0.08, 0.05, 13.0, 13.1, 13.1], "bonds_at_the_saddle": "Al–H 2.47 Å", "log10_prefactor": 13.4}, {"step": "Al(N(CH3)3)* → Al* + N(CH3)3*", "times": "1/3", "rev-vdW-DF2": [0.29, 1.11, 2.1, 4.1, 5.5], "r²SCAN+rVV10": [0.28, 1.25, 0.7, 2.9, 4.4], "optB88-vdW": [0.27, 1.07, 2.5, 4.4, 5.8], "RPBE": [0.9, 1.17, 1.4, 3.5, 5.0], "bonds_at_the_saddle": "Al–N 3.31 Å", "log10_prefactor": 13.8}, {"step": "N(CH3)3* → N(CH3)3(g)", "times": "1/3", "rev-vdW-DF2": [1.33, 1.33, 3.6, 5.9, 7.5], "r²SCAN+rVV10": [1.6, 1.6, 0.7, 3.5, 5.4], "optB88-vdW": [1.4, 1.4, 2.8, 5.2, 6.9], "RPBE": [0.1, 0.1, 13.0, 13.1, 13.1], "log10_prefactor": 17.6}, {"step": "Al* + Cl* → AlCl*", "times": "1/3", "rev-vdW-DF2": [-0.51, 0.39, 8.9, 9.6, 10.1], "r²SCAN+rVV10": [-0.48, 0.47, 8.0, 8.9, 9.5], "optB88-vdW": [-0.6, 0.37, 9.1, 9.8, 10.3], "RPBE": [-1.03, 0.34, 9.5, 10.1, 10.5], "bonds_at_the_saddle": "Al–Cl 2.71 Å", "log10_prefactor": 13.1}, {"step": "AlCl* + Cl* → AlCl2*", "times": "1/3", "rev-vdW-DF2": [0.22, 0.39, 8.5, 9.3, 9.8], "r²SCAN+rVV10": [0.27, 0.44, 8.1, 8.9, 9.5], "optB88-vdW": [0.14, 0.34, 9.1, 9.7, 10.2], "RPBE": [0.07, 0.3, 9.5, 10.1, 10.5], "bonds_at_the_saddle": "Al–Cl 2.38 Å", "log10_prefactor": 12.7}, {"step": "AlCl2* + Cl* → AlCl3*", "times": "1/3", "rev-vdW-DF2": [0.25, 0.34, 9.0, 9.6, 10.1], "r²SCAN+rVV10": [0.26, 0.35, 8.9, 9.5, 10.0], "optB88-vdW": [0.17, 0.29, 9.5, 10.0, 10.4], "RPBE": [0.14, 0.29, 9.5, 10.0, 10.4], "bonds_at_the_saddle": "Al–Cl 2.50 Å", "log10_prefactor": 12.6}, {"step": "AlCl3* → AlCl3(g)", "times": "1/3", "rev-vdW-DF2": [2.13, 2.13, -5.6, -1.8, 0.8], "r²SCAN+rVV10": [2.53, 2.53, -9.9, -5.4, -2.2], "optB88-vdW": [2.13, 2.13, -5.6, -1.9, 0.7], "RPBE": [0.93, 0.93, 7.1, 8.6, 9.7], "log10_prefactor": 16.8}, {"step": "2 H* → H2*", "times": "1/2", "rev-vdW-DF2": [0.57, 0.59, 7.6, 8.9, 9.8], "r²SCAN+rVV10": [0.62, 0.63, 7.1, 8.5, 9.4], "optB88-vdW": [0.53, 0.57, 8.1, 9.3, 10.1], "RPBE": [0.53, 0.55, 8.1, 9.3, 10.1], "bonds_at_the_saddle": "H–H 1.17 Å", "log10_prefactor": 14.1}, {"step": "H2* → H2(g)", "times": "1/2", "rev-vdW-DF2": [0.47, 0.47, 9.4, 10.2, 10.7], "r²SCAN+rVV10": [0.65, 0.65, 7.4, 8.6, 9.3], "optB88-vdW": [0.39, 0.39, 10.3, 10.9, 11.3], "RPBE": [0.22, 0.22, 12.0, 12.3, 12.6], "log10_prefactor": 14.3}]}]}, "competing_reactions": {"fastest_steps_of_each_reactant_and_ligand": {"RhCl(PF3)2*": [{"step": "RhCl(PF3)2* + Al* → Rh(PF3)2* + AlCl*", "rev-vdW-DF2": [-0.57, 0.05, 12.8, 12.9, 13.0], "r²SCAN+rVV10": [-0.47, 0.27, 10.5, 11.0, 11.3], "optB88-vdW": [-0.64, 0.0, 13.0, 13.1, 13.1], "RPBE": [-1.29, 0.0, 13.0, 13.1, 13.1], "bonds_at_the_saddle": "Rh–Cl 2.63 Å, Cl–Al 2.77 Å", "log10_prefactor": 13.3}, {"step": "RhCl(PF3)2* → Rh(PF3)2* + Cl*", "rev-vdW-DF2": [-0.06, 0.07, 12.2, 12.3, 12.4], "r²SCAN+rVV10": [0.01, 0.2, 10.8, 11.2, 11.5], "optB88-vdW": [-0.04, 0.06, 12.3, 12.5, 12.5], "RPBE": [-0.27, 0.0, 13.0, 13.1, 13.1], "bonds_at_the_saddle": "Rh–Cl 3.15 Å", "log10_prefactor": 13.0}, {"step": "RhCl(PF3)2* → RhCl(PF3)* + PF3*", "values": "as above"}, {"step": "RhCl(PF3)2* → RhCl(PF3)2(g)", "rev-vdW-DF2": [3.33, 3.33, -16.4, -10.4, -6.2], "r²SCAN+rVV10": [3.86, 3.86, -22.2, -15.1, -10.2], "optB88-vdW": [3.39, 3.39, -17.1, -11.0, -6.7], "RPBE": [1.48, 1.48, 3.2, 5.8, 7.6], "log10_prefactor": 18.8}], "AlH3(N(CH3)3)*": [{"step": "AlH3(N(CH3)3)* → AlH2(N(CH3)3)* + H*", "rev-vdW-DF2": [-0.1, 0.04, 13.0, 13.1, 13.1], "r²SCAN+rVV10": [-0.08, 0.06, 13.0, 13.1, 13.1], "optB88-vdW": [-0.08, 0.05, 13.0, 13.1, 13.1], "RPBE": [-0.09, 0.06, 13.0, 13.1, 13.1], "bonds_at_the_saddle": "Al–H 2.38 Å", "log10_prefactor": 13.5}, {"step": "AlH3(N(CH3)3)* → AlH3* + N(CH3)3*", "rev-vdW-DF2": [0.35, 1.49, -1.6, 1.0, 2.9], "r²SCAN+rVV10": [0.4, 1.61, -2.9, -0.1, 1.9], "optB88-vdW": [0.28, 1.45, -1.2, 1.3, 3.1], "RPBE": [0.73, 1.54, -2.1, 0.6, 2.5], "bonds_at_the_saddle": "Al–N 3.30 Å", "log10_prefactor": 14.1}, {"step": "AlH3(N(CH3)3)* → AlH3(N(CH3)3)(g)", "rev-vdW-DF2": [4.02, 4.02, -25.0, -17.7, -12.6], "r²SCAN+rVV10": [4.65, 4.65, -31.7, -23.3, -17.4], "optB88-vdW": [3.84, 3.84, -23.1, -16.1, -11.3], "RPBE": [2.84, 2.84, -12.4, -7.3, -3.8], "log10_prefactor": 17.6}], "PF3*": [{"step": "PF3* → PF2* + F*", "rev-vdW-DF2": [0.43, 1.0, 2.6, 4.4, 5.6], "r²SCAN+rVV10": [0.32, 1.05, 2.0, 3.9, 5.3], "optB88-vdW": [0.46, 1.03, 2.2, 4.1, 5.4], "RPBE": [0.61, 1.19, 0.5, 2.7, 4.2], "bonds_at_the_saddle": "P–F 2.23 Å", "log10_prefactor": 13.1}, {"step": "PF3* → PF3(g)", "values": "as above"}], "N(CH3)3*": [{"step": "N(CH3)3* → CH3N(CH2)CH3* + H*", "rev-vdW-DF2": [-0.17, 0.7, 6.8, 7.9, 8.6], "r²SCAN+rVV10": [-0.23, 0.68, 6.9, 8.0, 8.7], "optB88-vdW": [-0.07, 0.81, 5.6, 6.8, 7.7], "RPBE": [-0.01, 0.84, 5.2, 6.6, 7.5], "bonds_at_the_saddle": "C–H 1.47 Å", "log10_prefactor": 14.0}, {"step": "N(CH3)3* → N(CH3)3(g)", "values": "as above"}]}, "the_precursor_alone": {"about": "One dose and purge of the precursor on the clean face at 400 °C, in rev-vdW-DF2's simulation.", "gases_given_off_less_taken_up_per_nm2": {"PF3(g)": 16, "[RhCl(PF3)2]2(g)": -3.3, "RhCl(PF3)2(g)": -1.6, "Cl2(g)": 0.57}, "left_on_each_nm2": {"Cl*": 7.1}, "doubt": "For its gases to leave at 400 °C, the model's crowding has to weaken their binding: Cl2's by at least 2.1 eV. On a real face they may stay, or react in another way.", "one_of_its_routes": "[RhCl(PF3)2]2(g) → 2 Rh(s) + 4 PF3(g) + 2 Cl*", "steps": [{"step": "[RhCl(PF3)2]2(g) → 2 RhCl(PF3)2*", "values": "as above"}, {"step": "RhCl(PF3)2* → RhCl(PF3)* + PF3*", "times": "2", "values": "as above"}, {"step": "RhCl(PF3)* → RhCl* + PF3*", "times": "2", "values": "as above"}, {"step": "PF3* → PF3(g)", "times": "4", "values": "as above"}, {"step": "RhCl* → Rh* + Cl*", "times": "2", "values": "as above"}, {"step": "Rh* → Rh(s)", "times": "2", "values": "as above"}]}, "by_thermodynamics": {"about": "Each reactant's most favourable overall reaction by itself or with the film, whatever its rate, among the calculated solids and this network's gases, by rev-vdW-DF2's free energy at 300 °C.", "[RhCl(PF3)2]2": {"reaction": "[RhCl(PF3)2]2(g) → 2 Rh(s) + 4 PF3(g) + Cl2(g)", "electronic energy, and free energy at 200, 300 and 400 °C with each gas at 1 bar, in eV": {"rev-vdW-DF2": [3.83, 0.48, -0.14, -0.76], "r²SCAN+rVV10": [5.17, 1.83, 1.2, 0.59], "optB88-vdW": [3.93, 0.59, -0.03, -0.65], "RPBE": [3.63, 0.29, -0.34, -0.95]}, "agreement": "The functionals disagree on the sign at 300 °C, where they differ by up to 1.54 eV, or 360% of its mean size."}, "AlH3(N(CH3)3)": {"reaction": "AlH3(N(CH3)3)(g) → AlN(s) + 3 CH4(g)", "electronic energy, and free energy at 200, 300 and 400 °C with each gas at 1 bar, in eV": {"rev-vdW-DF2": [-4.87, -5.97, -6.21, -6.44], "r²SCAN+rVV10": [-5.29, -6.39, -6.63, -6.86], "optB88-vdW": [-4.94, -6.04, -6.27, -6.5], "RPBE": [-4.98, -6.09, -6.32, -6.55]}, "agreement": "The functionals agree on the sign at 300 °C, where they differ by up to 0.42 eV, or 7% of its mean size."}}, "decomposition_in_the_gas": {"method": "Single points in Gaussian bases in our DFT code, on PBE0-D3(BJ) structures, for the single steps that a search with the learned potential OrbMol-v2 found likeliest. Saddles have transition-state theory's rates, and bonds that break without one a ceiling, from rejoining at every collision. The rates are for 10 Pa of the vapour in 100 Pa of N2, and are forward ones alone, so less is lost where the products rejoin. Surfaces, chains and routes of several steps aren't counted, and can be far faster. Against 5 measured rates of silanes' and aluminium alkyls' eliminations at high pressure, the rates were off by a mean factor of 18.1 in ωB97M-V, 19.8 in PBE0-D3(BJ) and 86.0 in r²SCAN-D4. As free-energy barriers, in ωB97M-V, 8 differences between them of over 0.2 eV (0.68 on average) were 29% off, and 100% had the right sign. So ωB97M-V missed our pass mark (tenfold, with differences under 50% off and 85% right in sign). No transition metal's rate was checked, nor the slowing at low pressure. These rates aren't in the simulation.", "[RhCl(PF3)2]2": {"fastest_at_400_°C": "Rh2Cl2(PF3)4 → Rh2Cl2(PF3)3 + PF3", "log10 of a ceiling on the calculated channels' forward rate per second at 200, 300 and 400 °C": {"ωB97M-V": [-3.0, 1.0, 3.8], "PBE0-D3(BJ)": [-5.1, -0.7, 2.4], "r²SCAN-D4": [-7.0, -2.3, 1.1], "ωB97M(2)": [-5.8, -1.3, 1.9]}, "notes_on_the_results": {"doubts": ["The splitting of Rh2Cl2(PF3)4 isn't counted as decomposition. In ωB97M-V, under 0.1% of the formula units in 10 Pa are single RhCl(PF3)2 at 100 °C, and 0.626% at 400 °C. The total lacks their reactions with each other, and the oligomers' own channels, but for a neutral ligand's loss."]}}, "AlH3(N(CH3)3)": {"fastest_at_400_°C": "AlH3(N(CH3)3) → AlH3 + N(CH3)3", "log10 of a ceiling on the calculated channels' forward rate per second at 200, 300 and 400 °C": {"ωB97M-V": [2.3, 4.2, 5.3], "PBE0-D3(BJ)": [2.3, 4.2, 5.3], "r²SCAN-D4": [2.0, 4.1, 5.2], "ωB97M(2)": [2.2, 4.2, 5.3], "CCSD(T)": [2.1, 4.1, 5.3]}}}}, "simulated_growth": {"about": "Simulated every 25 °C. Growth is the metal's atoms a nm² in the last cycle, and counts from 0.15. It's unlimited, as in chemical vapour deposition, if it's over 30 or if a dose of the precursor by itself still deposits over a quarter as much after 200 to 1,900 s of it, on the shared steps, which lack any traps or routes that this cycle's add. That deposit may then still be changing, by tenfold or more. What one reactant deposits otherwise is named at about that share, and etching is a net loss of the metal. Such rates assume an endless supply of gas. Self-limited growth needn't be saturated, since the cycle may clear the residues that stop a reactant by itself. A window is where growth is self-limited, the metal's share of the deposit is within 9 at.% of the film's, the precursor doesn't go on depositing with its residues, and no foreign solid is named. One is named only if it's favoured at the end of every dose (in unlimited growth, of the precursor's), among the elements and the incomplete set of compounds, nearly all binary, that were calculated. The face also has to hold over one atom a nm² of each of its foreign elements, even if only in whole ligands, so a solid may be favoured within a window too. Of several, the one that gains most for each of its atoms is named, though another may be more stable. Where the cycles swing, and no solid passes that test in all of them, one that passes it in over half of them is named. All four functionals put every checked deposition from a halide, a carbonyl or RuO4 too far uphill, by about half of its enthalpy's mean size, so a lack of growth, or etching, may be false even where they agree.", "doubt": "AlCl or AlCl3 or RhCl3 (which is assumed to be as volatile as RhI3) leaves as fast as its vapour pressure in the model allows at 175 to 250 °C in rev-vdW-DF2; 275 to 375 and 550 to 625 °C in r²SCAN+rVV10; 50 to 100, 150 to 225 and 525 °C in optB88-vdW. That rate is an upper bound, and the pressure can be several powers of ten off, so any etching, onset or end of growth there is unsure. At 175 to 200 °C in rev-vdW-DF2; 300 to 325 °C in r²SCAN+rVV10 the cycles don't settle, but swing, and their mean is given. Such swings need the model's uniform layer, and may not be real. Near or below the simulated amounts of AlCl*, DFT's layers rebuild the face or react, so their saturation is unsure, and a real face may go on reacting. Whether rev-vdW-DF2 has a window rests on which adsorbates are assumed to crowd each other.", "rev-vdW-DF2": {"outcomes": {"50 °C": "self-limited growth, with solid AlCl3 favoured", "75 °C": "self-limited growth, with solid C favoured", "100 °C": "growth, with solid C favoured; the co-reactant by itself, from the clean face, goes on depositing its own metal", "125 °C": "growth, with solid RhAl favoured; the co-reactant by itself, from the clean face, goes on depositing its own metal", "150 °C": "no growth of Rh, with solid C favoured; the co-reactant by itself, from the clean face, goes on depositing its own metal", "175 °C": "the cycles deposit an excess of the co-reactant's metal, off the film's composition, with solid C favoured; the co-reactant by itself, from the clean face, goes on depositing its own metal", "200 °C": "unlimited growth, off the film's composition, with solid C favoured; the co-reactant by itself, from the clean face, goes on depositing its own metal", "225 °C": "the cycles deposit an excess of the co-reactant's metal, off the film's composition, with solid RhAl favoured; the co-reactant by itself, from the clean face, goes on depositing its own metal", "250 to 625 °C": "unlimited growth, off the film's composition, with solid C favoured; the co-reactant by itself, from the clean face, goes on depositing its own metal", "650 °C": "unlimited growth, off the film's composition, with solid Rh2P favoured; the co-reactant by itself, from the clean face, goes on depositing its own metal"}, "°C": [100, 150, 200, 250, 300, 350, 400], "Rh in a cycle": [22, 0.034, 35, 80, 87, 88, 88], "Al in a cycle": [0, -0.034, 1000, 30000, 370000, 2300000, 10000000], "Rh from the precursor alone": [0, 0, 0, 0.012, 0.007, 0.14, 1.1], "atoms from AlH3(N(CH3)3) alone, in one dose after a long exposure of the clean face": [5.7, 220, 4600, 55000, 420000, 2400000, 10000000], "still_changing_in_the_last_cycle": "250 and 575 to 650 °C", "earlier_cycles_that_did_grow_where_the_last_doesn't,_if_ten_or_more": {"150 °C": 10}, "where_the_layer_swings_from_cycle_to_cycle_so_that_the_last_ones'_mean_is_given": "175 to 200 °C"}, "r²SCAN+rVV10": {"outcomes": {"50 to 75 °C": "no growth of Rh, with solid RhAl favoured", "100 to 125 °C": "self-limited growth, with solid C favoured", "150 °C": "growth, with solid C favoured; the co-reactant by itself, from the clean face, goes on depositing its own metal", "175 to 275 °C": "no growth of Rh, with solid C favoured; the co-reactant by itself, from the clean face, goes on depositing its own metal", "300 to 325 °C": "growth, off the film's composition, with solid RhAl favoured; the co-reactant by itself, from the clean face, goes on depositing its own metal", "350 to 375 °C": "the cycles deposit an excess of the co-reactant's metal, off the film's composition, with solid RhAl favoured; the co-reactant by itself, from the clean face, goes on depositing its own metal", "400 to 650 °C": "unlimited growth, off the film's composition, with solid Rh2P favoured; the co-reactant by itself, from the clean face, goes on depositing its own metal"}, "°C": [100, 150, 200, 250, 300, 350, 400], "Rh in a cycle": [0.41, 24, 0, 0.008, 1.0, 8.8, 84], "Al in a cycle": [0, 0, 0, -0.0081, 6.7, 11000, 880000], "Rh from the precursor alone": [0, 0, 0, 0, 0.018, 0.0062, 0.12], "atoms from AlH3(N(CH3)3) alone, in one dose after a long exposure of the clean face": [0.094, 6.7, 160, 2600, 26000, 190000, 960000], "still_changing_in_the_last_cycle": "275 and 375 °C", "earlier_cycles_that_did_grow_where_the_last_doesn't,_if_ten_or_more": {"50 °C": 14}, "where_the_layer_swings_from_cycle_to_cycle_so_that_the_last_ones'_mean_is_given": "300 to 325 °C", "at_75_°C_where_the_cycles_give_no_growth": {"left_on_each_nm2": {"H*": 4.6, "Al(N(CH3)3)*": 3.5, "RhCl3*": 2.6, "Al*": 0.63}, "most_limiting_step": "Al(N(CH3)3)* → Al* + N(CH3)3*, in the dose and purge of AlH3(N(CH3)3). Its barrier on the bare face is 1.25 eV. Made ten times faster both ways, it raises the growth a few cycles later from 0.012 to 0.24, the most of 11 tried that pile up no residue. Over the last 20 of 200 more cycles the mean growth is 0.25 with that haste, and 0.015 without."}}, "optB88-vdW": {"outcomes": {"50 °C": "growth, with solid AlCl3 favoured; the co-reactant by itself, from the clean face, goes on depositing its own metal", "75 °C": "self-limited growth, with solid C favoured", "100 °C": "unlimited growth, with solid C favoured; the co-reactant by itself, from the clean face, goes on depositing its own metal", "125 to 150 °C": "no growth of Rh, with solid C favoured; the co-reactant by itself, from the clean face, goes on depositing its own metal", "175 °C": "growth, off the film's composition, with solid RhAl favoured; the co-reactant by itself, from the clean face, goes on depositing its own metal", "200 °C": "the cycles deposit an excess of the co-reactant's metal, off the film's composition, with solid RhAl favoured; the co-reactant by itself, from the clean face, goes on depositing its own metal", "225 to 275 °C": "unlimited growth, off the film's composition, with solid C favoured; the co-reactant by itself, from the clean face, goes on depositing its own metal", "300 to 350 °C": "unlimited growth, off the film's composition, with solid Rh2P favoured; the co-reactant by itself, from the clean face, goes on depositing its own metal", "375 to 475 °C": "unlimited growth, off the film's composition, with solid C favoured; the co-reactant by itself, from the clean face, goes on depositing its own metal", "500 to 650 °C": "unlimited growth, off the film's composition, with solid Rh2P favoured; the co-reactant by itself, from the clean face, goes on depositing its own metal"}, "°C": [100, 150, 200, 250, 300, 350, 400], "Rh in a cycle": [50, 0.12, 16, 81, 82, 81, 78], "Al in a cycle": [0, -0.11, 97, 74000, 820000, 4700000, 11000000], "Rh from the precursor alone": [0, 0, 0, 0.018, 0.011, 0.2, 1.5], "atoms from AlH3(N(CH3)3) alone, in one dose after a long exposure of the clean face": [16, 620, 12000, 130000, 910000, 4800000, 11000000], "still_changing_in_the_last_cycle": "150 and 550 to 650 °C", "earlier_cycles_that_did_grow_where_the_last_doesn't,_if_ten_or_more": {"125 °C": 25, "150 °C": 19}}, "RPBE": {"outcomes": {"50 °C": "no growth of Rh, with solid RhAl favoured", "75 to 125 °C": "self-limited growth, with solid RhAl favoured", "150 °C": "unlimited growth; the co-reactant by itself, from the clean face, goes on depositing its own metal", "175 to 275 °C": "unlimited growth, off the film's composition; the co-reactant by itself, from the clean face, goes on depositing its own metal", "300 to 650 °C": "unlimited growth, off the film's composition, with solid C favoured; the co-reactant by itself, from the clean face, goes on depositing its own metal"}, "°C": [100, 150, 200, 250, 300, 350, 400], "Rh in a cycle": [3.9, 66, 75, 75, 78, 80, 82], "Al in a cycle": [0, 0, 480, 11000, 110000, 710000, 3300000], "Rh from the precursor alone": [0.0052, 0, 0, 0.047, 0.54, 2.9, 10], "atoms from AlH3(N(CH3)3) alone, in one dose after a long exposure of the clean face": [0.64, 37, 940, 13000, 110000, 710000, 3300000], "at_50_°C_where_the_cycles_give_no_growth": {"left_on_each_nm2": {"Cl*": 4.1, "Al(N(CH3)3)*": 3.5, "RhCl3*": 1.0, "Al*": 0.6}, "most_limiting_step": "Al(N(CH3)3)* → Al* + N(CH3)3*, in the dose and purge of AlH3(N(CH3)3). Its barrier on the bare face is 1.17 eV. Made ten times faster both ways, it raises the growth a few cycles later from 0.0013 to 0.18, the most of 9 tried that pile up no residue. Over the last 20 of 200 more cycles the mean growth is 0.18 with that haste, and 0.00077 without."}}, "rev-vdW-DF2, if every adsorbate crowds every other": {"50 °C": "no growth of Rh", "75 °C": "no growth of Rh, with solid RhAl favoured", "100 °C": "self-limited growth, with solid C favoured", "125 °C": "self-limited growth", "150 to 650 °C": "no growth of Rh, with solid RhAl favoured"}, "rev-vdW-DF2, if a metal atom can join or leave the film with one halogen, as at a kink": {"50 °C": "self-limited growth, with solid AlCl3 favoured", "75 °C": "self-limited growth, with solid C favoured", "100 °C": "growth, with solid C favoured; the co-reactant by itself, from the clean face, goes on depositing its own metal", "125 to 150 °C": "no growth of Rh, with solid C favoured; the co-reactant by itself, from the clean face, goes on depositing its own metal", "175 °C": "the cycles deposit an excess of the co-reactant's metal, off the film's composition, with solid C favoured; the co-reactant by itself, from the clean face, goes on depositing its own metal", "200 °C": "growth, with solid RhAl favoured; the co-reactant by itself, from the clean face, goes on depositing its own metal", "225 °C": "the cycles deposit an excess of the co-reactant's metal, off the film's composition, with solid RhAl favoured; the co-reactant by itself, from the clean face, goes on depositing its own metal", "250 to 625 °C": "unlimited growth, off the film's composition, with solid C favoured; the co-reactant by itself, from the clean face, goes on depositing its own metal", "650 °C": "unlimited growth, off the film's composition, with solid Rh2P favoured; the co-reactant by itself, from the clean face, goes on depositing its own metal"}}, "one_simulated_cycle": {"about": "Cycle 71 of rev-vdW-DF2's simulation at 75 °C, on each nm². Only the largest amounts are given.", "doses": [{"dose": "[RhCl(PF3)2]2", "gases_given_off_less_taken_up": {"PF3(g)": 5.5, "[RhCl(PF3)2]2(g)": -1.4, "N(CH3)3(g)": 0.28, "H2(g)": 0.1, "AlCl3(g)": 0.022}, "left_after_its_purge": {"Al(N(CH3)3)*": 3.0, "Cl*": 2.9, "RhCl3*": 1.6, "AlCl3*": 0.44, "H*": 0.36}}, {"dose": "AlH3(N(CH3)3)", "gases_given_off_less_taken_up": {"H2(g)": 1.3, "AlH3(N(CH3)3)(g)": -0.94, "AlCl3(g)": 0.88, "N(CH3)3(g)": 0.66, "AlHCl2(g)": 0.033}, "left_after_its_purge": {"Cl*": 5.8, "Al(N(CH3)3)*": 3.2, "H*": 0.57, "AlCl3*": 0.15}}]}, "simulated_window_up_to_400_°C": {"rev-vdW-DF2": "none", "r²SCAN+rVV10": "none", "optB88-vdW": "none", "RPBE": "none", "agreement": "No functional has one.", "rev-vdW-DF2, if every adsorbate crowds every other": "125 °C", "rev-vdW-DF2, if the steps whose tops weren't found have no barrier": "none", "rev-vdW-DF2, if a metal atom can join or leave the film with one halogen, as at a kink": "none", "self-limited growth, without the window's other conditions": {"rev-vdW-DF2": "50 to 75 °C", "r²SCAN+rVV10": "100 to 125 °C", "optB88-vdW": "75 °C", "RPBE": "75 to 125 °C"}}}